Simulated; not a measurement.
{"formula": "Sr2SnN2", "space_group": "Cmce", "property": "relaxed structure and formation energy", "method": {"name": "r²SCAN", "program": "dft", "known_error": "On compounds other than oxides and halides in our tests, it missed measured formation enthalpies by 0.06 eV per atom and volumes by 1.6% on average. Its competing phases and elements may have used any of our builds. Put on one zero, their energies agreed within 0.13 meV per atom in nine of ten, but about one magnetic run in fifty ended in another state."}, "notes": ["A learned potential took the relaxation's first steps, and DFT finished it. No distortion of lower symmetry was looked for, except any that an order of spins or orbitals brings, so the crystal may be unstable against one.", "The values with spin–orbit coupling rest on a further run, with no atom moved. All the others leave it out.", "The hull is built from a list of measured and predicted phases of these elements, in the same method. Most of those were relaxed by a learned potential and then loosely by DFT, which in a few left the potential's cell as it was.", "A label such as Sr1 counts that element's sites, in the structure's order.", "The formation energy is relative to fcc Sr (ferromagnetic in r²SCAN, unlike the real metal; the moments lower that metal by about 8 meV per Sr atom), grey Sn and N₂ molecules."], "caution": "Some of these results are doubtful; see the notes after them.", "values": {"formation_energy_eV_per_atom": -0.707, "energy_above_hull_meV_per_atom": 5, "cohesive_energy_eV_per_atom": 3.99, "band_gap_eV": 0.0, "states_at_fermi_level_per_eV_per_atom": 0.05, "unenhanced_sommerfeld_coefficient_mJ_per_K2_per_mol_of_atoms": 0.11, "density_g_per_cm3": 5.3, "volume_Å3_per_atom": 20.18, "magnetic_order": "none", "formation_energy_with_spin_orbit_eV_per_atom": -0.706, "band_gap_with_spin_orbit_eV": 0.0, "states_at_fermi_level_with_spin_orbit_per_eV_per_atom": 0.05, "dimensions_of_bonding": 3, "is_polar": false, "nearest_neighbours_Å": {"Sn–N": 2.07, "Sr–N": 2.56}, "neighbours": {"Sr1": "5 N at 2.58 to 2.78 Å", "Sr2": "5 N at 2.56 to 2.75 Å [SrN₅ square pyramid]", "Sn": "2 N at 2.07 and 2.10 Å (110° apart)", "N1": "1 Sn at 2.10 Å and 5 Sr at 2.56 to 2.78 Å", "N2": "1 Sn at 2.07 Å and 5 Sr at 2.58 to 2.76 Å"}, "shortest_distances_of_other_pairs_Å": {"Sn–Sn": 3.18, "Sr–Sn": 3.2, "Sr–Sr": 3.55}, "lowest_mixture_of_other_formulas": [{"formula": "SrN2", "space_group": "I4/mmm", "share_of_atoms": 0.6, "formation_energy_eV_per_atom": -0.654, "structure_is_from": "the Materials Project"}, {"formula": "SrSn", "space_group": "Cmcm", "share_of_atoms": 0.4, "formation_energy_eV_per_atom": -0.795, "structure_is_from": "the Materials Project"}], "energy_above_that_mixture_meV_per_atom": 3}, "structure": {"cell": {"a": 5.435, "b": 11.75, "c": 12.643}, "sites": [["Sr", "8f", 0, 0.0422, 0.1403], ["Sr", "8f", 0, 0.1414, 0.55], ["Sn", "8f", 0, 0.2433, 0.3153], ["N", "8f", 0, 0.0708, 0.3586], ["N", "8f", 0, 0.1553, 0.949]], "relaxed_in": "r²SCAN", "before_relaxation": {"source": "a guess, made by putting other elements into another crystal's structure, and relaxing or resizing it with learned potentials", "space_group": "Cmce", "cell": {"a": 5.425, "b": 11.761, "c": 12.606}, "sites": [["Sr", "8f", 0, 0.0424, 0.1403], ["Sr", "8f", 0, 0.1412, 0.5511], ["Sn", "8f", 0, 0.2429, 0.3143], ["N", "8f", 0, 0.0706, 0.3578], ["N", "8f", 0, 0.1556, 0.9486]]}}, "notes_on_the_results": {"notes": ["The states at the Fermi level are averaged over about 0.1 eV. Its bands overlap so little that this average may be what gives it most of them, so they and the Sommerfeld coefficient are only rough.", "Through its 5 N, each Sr shares edges with 7 Sr, and corners with 6 Sr (Sr–N–Sr 91 to 178°). That count leaves out Sn.", "The crystal lies 5 meV per atom above another structure of this formula, one built by analogy with a form of Sr₂GeN₂, in space group P4_2/mbc. That structure has a formation energy of −0.712 eV per atom and 20.1 Å³ per atom, and is listed with 40 atoms in its primitive cell. On its own mesh of k-points, that structure's gap is zero in r²SCAN.", "The relaxed crystal is itself among the listed phases, one built by analogy with a form of Sr₂GeN₂.", "No moments survive from a start with parallel spins.", "It has no gap, as the valence and conduction bands overlap, by at least 0.07 eV.", "With spin–orbit coupling it has no gap, as the valence and conduction bands overlap by at least 0.05 eV. Without it there is none, as they overlap by at least 0.07 eV. The two overlaps come from different k-points, so a change in them needn't all be the coupling's.", "Its bands, in r²SCAN, touch or overlap only slightly, and that functional can close a real gap."]}, "run_times": {"relaxation_and_ground_state": ["The learned potential PET-MAD, first guess at the structure, which DFT may not use (20 atoms): 14 s on 4 vCPUs (AMD EPYC).", "r²SCAN single point, 2 runs (20 atoms): 21 s (80 k-points, light settings) and 38 s (24 k-points, spin-polarised) on 4 vCPUs (AMD EPYC).", "r²SCAN single point, 2 runs (20 atoms): 9 s (80 k-points, spin-polarised, light settings) and 18 s (240 k-points) on 16 vCPUs (AMD EPYC).", "r²SCAN relaxation (20 atoms, 147 k-points, 5 steps): 17 s on 16 vCPUs (AMD EPYC).", "r²SCAN single point with band energies, 3 runs (20 atoms, 144 k-points): from 16 s (bands at 40 k-points) to 27 s (bands at 134 k-points) on 16 vCPUs (AMD EPYC), summing to 59 s.", "r²SCAN single point with density of states (20 atoms, 81 k-points, 648-point k-mesh for the density of states): 26 s on 16 vCPUs (AMD EPYC).", "r²SCAN+SOC single point with density of states (20 atoms, 81 k-points, 648-point k-mesh for the density of states): 6.5 min on 16 vCPUs (AMD EPYC).", "r²SCAN+SOC single point with band energies (20 atoms, 81 k-points, bands at 12 k-points): 36 s on 16 vCPUs (AMD EPYC).", "Together these used 2.6 vCPU-hours."]}}